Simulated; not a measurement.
{"subject": "Diffusion of one Sb adatom on Ir(111)", "series": ["Adatoms on Ir(111), in which the adatom changes", "Sb adatoms on metals' close-packed faces, in which the substrate's metal changes"], "substrate": "The cell has Ir₆₄ and one adatom, in 10.84 × 10.84 Å at 60°, and is 22.1 Å high. It was cut from the fcc crystal (a = 3.834 Å in r²SCAN+rVV10), with close-packed rows along x, and its lowest 32 atoms are held. The clean slab was relaxed in each semilocal method, also from one random shake, which found nothing lower by over 0.02 eV. No other reconstruction was tried, whatever the real face does.", "method": {"r²SCAN+rVV10": "Plane-wave PAW in the DFT code, with a cutoff of 570 eV (the middle of a smooth one), 3 × 3 k-points centred on Γ, Gaussian smearing of 0.15 eV extrapolated to zero, and a dipole correction. Sites and saddles were run without spin, unless a test of each found a lower magnetic state. Each site and saddle is converged to 0.03 eV/Å on DFT's own forces, and each saddle's DFT curvature along its path is negative or nearly zero, unless a doubt says otherwise. Forces had an SCF tolerance of 1e-6 eV an atom, which is looser than the default. Each energy had the default, and the program's search for lower electronic states.", "PBEsol": "Converged in the same way at its own lattice constant (-0.1%), with a cutoff of 420 eV. Its points began at r²SCAN+rVV10's, and it had no search of its own for other sites or paths.", "RPBE": "Converged in the same way at its own lattice constant (+1.4%), with a cutoff of 420 eV. Its points began at r²SCAN+rVV10's, and it had no search of its own for other sites or paths.", "search": "The learned potential PET-MAD-S v1.6.0, corrected to this case's 11 r²SCAN+rVV10 points, proposed the structures. From 6 unlike places it found 2 sites and traced 1 path between sites, and 2 exchanges with one surface atom, of which DFT followed the lowest if it came within about 0.6 eV of the hops. Every energy here is DFT's, but which sites a saddle joins, and the stability of each point in other directions, rest on that corrected potential. An exchange that DFT didn't follow can still end far below the adatom's lowest site.", "left_out": "The energies have no zero-point or thermal part, and no spin–orbit coupling. The cell is neutral, and the surface has no defects but those named."}, "known_errors": ["Against 87 measured barriers on flat faces, mostly of metals, r²SCAN+rVV10's median error is 26% (0.08 eV), more often too high than too low, which misses our mark of 20%. Between cases that share an adatom or a substrate and differ by over 0.1 eV, it has the right order in 169 of 186 pairs, with a mean error of 47% of the mean difference. The measurements have errors too, and those of different laboratories sometimes differ severalfold. On the 67 that all three have, the median errors are 25% in r²SCAN+rVV10, 26% in PBEsol and 19% in RPBE.", "Against 26 measured adsorption energies of metal atoms, nearly all on metals, r²SCAN+rVV10's median error is 26% (0.53 eV; always guessing the measured median gives 15%), and it binds too strongly in 21. That misses our mark of 10%.", "A harder search from other starts, begun on another potential, was made for 24 random cases of this sort. It changed none of 31 barriers by over 0.03 eV, and 2 more had a value in only one of the searches. Rearranged structures are only met by chance, and it met one over 0.1 eV below the usual search's lowest in 1 of those cases. In one its lowest site was 1.6 eV (20%) higher.", "In 15 random cases on flat metals, two more layers with a finer k-mesh and more vacuum changed barriers by a mean of 0.01 eV (2% of their mean size) and at most 0.03 eV, and adsorption energies by a mean of 0.04 eV (1% or less of their mean size) and at most 0.14 eV. In 1 case the larger cell gave no barrier. In one more the two cells' lowest sites were unlike structures, 2.8 eV apart.", "In 11 random cases on flat metals, a wider cell changed barriers by a mean of 0.01 eV (3% of their mean size) and at most 0.07 eV, and adsorption energies by a mean of 0.04 eV (1% of their mean size) and at most 0.11 eV. In one more the two cells' lowest sites were unlike structures, 1.1 eV apart."], "meanings": "An adsorption energy is from the clean slab and the free atom, and is negative where the atom binds. A barrier for hopping is the highest saddle on the lowest route that was found from the adatom's lowest site to a copy of it, less that site's energy. A structure counts as rearranged, and not as a site, if an atom of the slab has left its place, or if the adatom lies over 2 Å below where it would touch the slab from above (by covalent radii).", "energies_eV": {"barrier for hopping, in the easiest direction": {"r²SCAN+rVV10": 0.331, "PBEsol": 0.301, "RPBE": 0.287}, "adsorption energy": {"r²SCAN+rVV10": -4.819, "PBEsol": -4.97, "RPBE": -3.987}}, "agreement_between_methods": ["The barrier for hopping spans 0.044 eV among these 3 methods, or 14% of their mean size.", "The adsorption energy spans 0.983 eV among these 3 methods, or 21% of their mean size.", "They agree on the sign of each energy that more than one of them gives."], "rates_per_second": {"about": "At 25, 100, 250 and 400 °C, for crossing one copy of that saddle from the site that its barrier counts from, by transition-state theory with no tunnelling or recrossing. Every method takes r²SCAN+rVV10's prefactors, which treat the adatom alone, on a held slab, as a quantum harmonic oscillator. The prefactors haven't been checked against measurements, and an error of 0.1 eV in a barrier changes a rate 49-fold at 25 °C and 5.6-fold at 400 °C.", "hopping, in the easiest direction": {"prefactor": "2.2e12, 2.2e12, 2.2e12, 2.2e12 (from vibrations of 2.8, 2.8 and 5.8 THz at the site, and 3.5 and 5.8 THz across the saddle)", "r²SCAN+rVV10": "5.7e6, 7.6e7, 1.4e9, 7.4e9", "PBEsol": "1.8e7, 1.9e8, 2.8e9, 1.2e10", "RPBE": "3.2e7, 3.0e8, 3.8e9, 1.6e10", "fastest_over_slowest": "5.5, 3.9, 2.7, 2.1"}}, "routes_in_r²SCAN+rVV10": {"barrier for hopping, in the easiest direction": "Routes of this height span the whole plane. On the corrected potential one of them has 2 moves, of 1.6 and 1.6 Å, and advances by (1.4, -2.4) Å."}, "sites_and_saddles_in_r²SCAN+rVV10": {"lowest site": {"place": "an fcc hollow (above no atom of the second layer)", "nearest_neighbours_A": "3 Ir at 2.61", "height_over_the_clean_slab's_outermost_atom_A": 2.12, "most_displaced_atom_of_the_slab": "Ir, by 0.07 Å", "adatom's_Bader_charge_e": 0.59, "adatom's_Hirshfeld_moment_muB": 0.0, "change_in_the_work_function_eV": -0.37, "atoms_around_the_adatom_A": "Sb 0.00 0.00 0.00; Ir -1.39 -0.80 -2.06; Ir 0.00 1.61 -2.06; Ir 1.39 -0.80 -2.06; Ir 2.74 1.58 -2.11; Ir 0.00 -3.16 -2.11; Ir -2.74 1.58 -2.11"}, "saddle of the hop": {"energy_over_the_lowest_site_eV": 0.331, "place": "a bridge", "nearest_neighbours_A": "2 Ir at 2.55", "height_over_the_clean_slab's_outermost_atom_A": 2.13, "most_displaced_atom_of_the_slab": "Ir, by 0.09 Å", "adatom's_Bader_charge_e": 0.57, "adatom's_Hirshfeld_moment_muB": 0.0, "change_in_the_work_function_eV": -0.41, "adatom's_rough_share_of_the_motion_along_the_path": 0.93, "atoms_around_the_adatom_A": "Sb 0.00 0.00 0.00; Ir -0.72 1.24 -2.10; Ir 0.71 -1.25 -2.10; Ir 2.04 1.18 -2.07; Ir -2.04 -1.18 -2.08; Ir -3.42 1.18 -2.13; Ir -0.68 -3.55 -2.13; Ir 0.68 3.55 -2.14; Ir 3.41 -1.18 -2.14"}, "other site 1": {"energy_over_the_lowest_site_eV": 0.018, "place": "an hcp hollow (above an atom of the second layer)", "nearest_neighbours_A": "3 Ir at 2.61", "height_over_the_clean_slab's_outermost_atom_A": 2.11, "most_displaced_atom_of_the_slab": "Ir, by 0.09 Å", "adatom's_Bader_charge_e": 0.6, "adatom's_Hirshfeld_moment_muB": 0.0, "change_in_the_work_function_eV": -0.37, "atoms_around_the_adatom_A": "Sb 0.00 0.00 0.00; Ir 1.41 0.81 -2.05; Ir 0.00 -1.63 -2.05; Ir -1.41 0.81 -2.05; Ir 2.74 -1.58 -2.11; Ir -2.74 -1.58 -2.11; Ir 0.00 3.16 -2.11"}}, "clean_surface": {"work_function_eV": {"r²SCAN+rVV10": 5.57, "PBEsol": 5.57, "RPBE": 5.31}, "top_layer's_d_band_centre_from_the_Fermi_level_eV": {"r²SCAN+rVV10": {"Ir": -2.32}}}, "free_atom": {"moment_muB": {"r²SCAN+rVV10": 3.0, "PBEsol": 3.0, "RPBE": 3.0}}, "run_times": ["r²SCAN+rVV10 relaxation of a bulk metal in the DFT code (1 atoms): 12 s on 8 vCPUs (AMD EPYC).", "r²SCAN+rVV10 relaxation of a clean slab (64 atoms): 551 s on 16 vCPUs (AMD EPYC).", "search for sites and paths on the learned potential PET-MAD-S v1.6.0 (65 atoms): 131 s on 8 vCPUs (Intel Xeon).", "r²SCAN+rVV10 single points that steer the search in the DFT code (65 atoms): 347 s on 16 vCPUs (AMD EPYC 9755).", "search for sites and paths on the learned potential PET-MAD-S v1.6.0, corrected to the DFT points so far, 2 runs (65 atoms): 142 to 176 s each on 8 vCPUs (AMD EPYC).", "r²SCAN+rVV10 points that settle a minimum, and its search for lower states, in the DFT code, 2 runs (65 atoms): 850 to 1,785 s each on 16 vCPUs (AMD EPYC, Intel Xeon).", "r²SCAN+rVV10 points that settle a saddle, and its search for lower states, in the DFT code (65 atoms): 867 s on 16 vCPUs (AMD EPYC).", "r²SCAN+rVV10 single point of a clean slab, with the search for lower states, in the DFT code (64 atoms): 474 s on 16 vCPUs (AMD EPYC).", "r²SCAN+rVV10 states of a free atom in the DFT code (1 atoms): 58 s on 8 vCPUs (AMD EPYC).", "r²SCAN+rVV10 single points for the adatom's vibrations in the DFT code, 2 runs (65 atoms): 284 to 289 s each on 16 vCPUs (AMD EPYC, Intel Xeon).", "PBEsol relaxation of a bulk metal in the DFT code (1 atoms): 8 s on 8 vCPUs (AMD EPYC).", "PBEsol relaxation of a clean slab, 2 runs (64 atoms): 17 to 185 s each on 16 vCPUs (AMD EPYC).", "PBEsol single point of a clean slab, with the search for lower states, in the DFT code (64 atoms): 175 s on 16 vCPUs (AMD EPYC).", "PBEsol states of a free atom in the DFT code (1 atoms): 12 s on 8 vCPUs (AMD EPYC).", "PBEsol points that settle a minimum, and its search for lower states, in the DFT code, 2 runs (65 atoms): 202 to 210 s each on 16 vCPUs (AMD EPYC).", "PBEsol points that settle a saddle, and its search for lower states, in the DFT code (65 atoms): 306 s on 16 vCPUs (Intel Xeon).", "RPBE relaxation of a bulk metal in the DFT code (1 atoms): 9 s on 8 vCPUs (AMD EPYC).", "RPBE relaxation of a clean slab, 2 runs (64 atoms): 16 to 190 s each on 16 vCPUs (AMD EPYC).", "RPBE single point of a clean slab, with the search for lower states, in the DFT code (64 atoms): 210 s on 16 vCPUs (AMD EPYC).", "RPBE states of a free atom in the DFT code (1 atoms): 14 s on 8 vCPUs (AMD EPYC).", "RPBE points that settle a minimum, and its search for lower states, in the DFT code, 2 runs (65 atoms): 218 to 430 s each on 16 vCPUs (AMD EPYC, Intel Xeon).", "RPBE points that settle a saddle, and its search for lower states, in the DFT code (65 atoms): 250 s on 16 vCPUs (AMD EPYC)."]}